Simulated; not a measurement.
{"formula": "Ca2Au3Zn", "space_group": "Pmm2", "property": "Bader charges", "method": {"name": "r²SCAN, with Bader's analysis of the density", "program": "our DFT code", "known_error": "In our tests on over 100 crystals, our DFT code's and VASP's mean charges of an element differed by 0.01 e in the median, and by about 0.3 e at most, in perchlorates, where our DFT code's match a calculation with all the electrons."}, "notes": ["Sites are numbered by element in the order of the structure's list, and are given only where an element's atoms differ by 0.05 e or more.", "A Bader charge is not an oxidation state: in a salt it's usually smaller, and in an alloy it also counts how the atoms share the space.", "Our own script averages the atoms' charges, and gives any maximum of the density on a bond between two like atoms of a non-metal or metalloid to those atoms.", "Electrons between the atoms, as in an electride, count as an atom's unless the density has a maximum there.", "The values leave out spin–orbit coupling."], "caution": "The crystal's structure or ground state is in some doubt; see the notes after the results.", "values": {"mean_charges_e": {"Ca": 1.45, "Au": -0.97, "Zn": 0.01}, "charges_of_unlike_sites_e": {"Au1": -0.86, "Au2": -1.07, "Au3": -0.99}, "mean_basin_volumes_Å3": {"Ca": 13.9, "Au": 28.9, "Zn": 19.6}}, "structure": {"cell": {"a": 3.685, "b": 4.536, "c": 8.017}, "sites": [["Ca", "1a", 0, 0, 0], ["Ca", "1b", 0, 0.5, 0.4774], ["Au", "1c", 0.5, 0, 0.3307], ["Au", "1c", 0.5, 0, 0.674], ["Au", "1d", 0.5, 0.5, 0.1326], ["Zn", "1d", 0.5, 0.5, 0.8152]], "relaxed_in": "r²SCAN", "starting_structure": "a calculated one from the Alexandria database"}, "ground_state": {"method": "r²SCAN", "program": "our DFT code", "energy_above_hull_meV_per_atom": 23, "magnetic_order": "none"}, "notes_on_the_results": {"notes": ["The remaining notes are on the crystal's structure and ground state.", "The crystal lies 23 meV per atom above another structure of this formula, one from OQMD in space group Cm."]}, "run_times": {"this_property": ["Our DFT code, r²SCAN single point with Bader charges (6 atoms, 660 k-points): 54 s on 4 vCPUs (Intel Xeon)."]}}